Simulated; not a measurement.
{"property": "XPS core-level shifts at a defect", "host": "bulk 2H-MoS₂", "formula": "MoS2", "space_group": "P6_3/mmc", "defect": "a vacancy of Mo next to an interstitial H", "symbol": "v_Mo–H_i(-3)", "charge": -3, "series": ["Core-level shifts of the host's atoms around an interstitial guest next to a vacancy of Mo in bulk 2H-MoS₂"], "method": "Every value is calculated by DFT, and not measured, in the plane-wave PAW program VASP 6.6.1. The cell has 120 sites, on the measured lattice (Physical Review B 65, 0921051, 2002), with one mean-value k-point, a cutoff of 320 eV and the PAW files H, Mo_sv and S_GW. The start is the lowest state of this charge in an earlier search of many sites, shapes and spins, in r²SCAN and HSE06. Its relaxation is in the meta-GGA r²SCAN, as a closed shell. That state's bonds, charges and core levels are used to choose at most three atoms, within 5.5 Å of the defect. On that structure, r²SCAN, the screened hybrid HSE06 and the GGA PBEsol give each one's binding energy as the difference of two total energies (ΔSCF), without and with a whole core hole. Its electron leaves the cell, the valence electrons relax, and the atoms and the other core electrons are held. The hole has no spin, and there is no spin–orbit coupling. Such an energy holds a constant of the PAW file, so only its shift is given, from a reference in the same supercell. Our own code aligns each cell with the perfect one by its far atoms' core levels, and takes out the potential of a charged defect's images, as Kumagai and Oba's point charges (Phys. Rev. B 89, 195205) in the crystal's calculated static permittivity. Bader charges are from critic2, with the smooth valence density summed in the whole density's basins, so they can differ from all-electron ones. The warm-ups start from neutral atoms' density, which in a charged cell draws a harmless warning from VASP's mixer (BRMIX).", "definitions": "A positive shift is to a higher binding energy. It's that between two peaks of one sample, with one Fermi level, in the limit of few defects. A defect that moves the Fermi level also moves all the peaks together, which isn't counted. A charged defect's own potential is counted, with no screening by free carriers or by a nearby defect of the other sign. The initial-state part is from the Kohn–Sham core level in the ground state, and the screening part is the rest, which is negative where the electrons screen the hole better than at the reference. The final state is the one that an SCF with a closed shell reached, and there are no satellites, widths or intensities. Few atoms lie beside a dilute defect, so a shift doesn't show that its peak could be seen. A small v is a vacancy.", "lab_check": "This method missed its lab check, whose mark was a mean miss of 25%. On 36 shifts of a host's atom with one or two known bonds changed, r²SCAN's mean miss was 0.63 eV, or 56% of the measured shifts' mean size (59% in HSE06 and 52% in PBEsol). Of the 34 that were measured at 0.3 eV or more, it gave 33 the right sign and 1 almost no shift, but it gave the smaller shift of Si–H in silicon the wrong sign. All are lines of O, C, Si, Ge or As, so no metal's line was checked, and none was measured at a lone defect in a bulk crystal. They are of the same bond at a surface, at an interface or in a film, where its strain, screening and charge differ. Our shift was too large in 13 of the 14 where our defect was charged (mostly O–H), and too small in 15 of the 22 where it was neutral. On 6 shifts between two forms of a guest, mostly in heavily doped or implanted samples, r²SCAN's mean miss was 2.55 eV (89%), with every sign right. Most of that miss is from two shifts in SiO₂ between forms of opposite charge, which it made about 2.5 times too large.", "known_error": "In our tests in r²SCAN, a cell about twice as large moved 35 shifts at 16 charged defects by a mean 0.02 eV (1.5% of their mean size) and at most 0.08, and 12 shifts at 6 neutral ones by a mean 0.04 eV (6%) and at most 0.15, at a deep defect in silicon. A cutoff of 600 eV with harder PAW files for the light elements moved 20 shifts by a mean 0.01 eV (0.7%). Like atoms' core levels in the perfect cells differ by up to 0.04 eV, and mostly by under 0.01, so a shift of under 0.1 eV means little. Searching 61 defects again, with three times the random moves, found a lower state at 7 of their 183 stable charges (4%).", "notes": ["In r²SCAN the core levels of the atoms far from v_Mo–H_i(-3) scatter by 0.17 eV, so its alignment is less sure, and any error in that moves all its shifts alike.", "H has no core level.", "In our tests on a few gas molecules, the frozen core of this PAW file for S made S 2p shifts about 6% larger than all-electron ΔSCF's in PySCF.", "In our test on one pair of gas molecules, the frozen core of this PAW file for Mo made the Mo 3d shift 7% larger than all-electron ΔSCF's in PySCF."], "lines": [{"line": "S 2p", "atom": "S2", "which": "an S that is bonded to H, and is on or near a site of its own, 1.4 Å from the nearest part of the defect", "neighbours_in_r²SCAN": "1 H at 1.36 Å and 2 Mo at 2.43 Å", "Bader_charge_in_r²SCAN_e": -0.23, "against": "the line of S in the perfect crystal", "shift_eV": {"r²SCAN": -0.47, "HSE06": -0.53, "PBEsol": -0.5}, "agreement_between_methods": "The three methods agree on the sign. They span 0.06 eV, or 12% of their mean size.", "parts_in_r²SCAN_eV": {"initial_state": -0.78, "screening": 0.31}, "alignment_and_images_included_in_r²SCAN_eV": -0.86, "reference_sites_in_r²SCAN": [{"neighbours": "3 Mo at 2.40 Å", "Bader_charge_e": -0.62}]}, {"line": "S 2p", "atom": "S7", "which": "of the S at and around the defect, the one with the largest initial-state shift, which is on or near a site of its own, 2.5 Å from the nearest part of the defect", "neighbours_in_r²SCAN": "2 Mo at 2.35 to 2.36 Å", "Bader_charge_in_r²SCAN_e": -0.61, "against": "the line of S in the perfect crystal", "shift_eV": {"r²SCAN": -2.42, "HSE06": -2.54, "PBEsol": -2.32}, "agreement_between_methods": "The three methods agree on the sign. They span 0.22 eV, or 9% of their mean size.", "parts_in_r²SCAN_eV": {"initial_state": -2.17, "screening": -0.25}, "alignment_and_images_included_in_r²SCAN_eV": -0.84, "reference_sites_in_r²SCAN": [{"neighbours": "3 Mo at 2.40 Å", "Bader_charge_e": -0.62}]}, {"line": "Mo 3d", "atom": "Mo16", "which": "of the Mo at and around the defect, the one with the largest initial-state shift, which is on or near a site of its own, 3.2 Å from the nearest part of the defect", "neighbours_in_r²SCAN": "6 S at 2.35 to 2.41 Å", "Bader_charge_in_r²SCAN_e": 1.28, "against": "the line of Mo in the perfect crystal", "shift_eV": {"r²SCAN": -1.46, "HSE06": -1.54, "PBEsol": -1.39}, "agreement_between_methods": "The three methods agree on the sign. They span 0.15 eV, or 10% of their mean size.", "parts_in_r²SCAN_eV": {"initial_state": -1.37, "screening": -0.09}, "alignment_and_images_included_in_r²SCAN_eV": -0.81, "reference_sites_in_r²SCAN": [{"neighbours": "6 S at 2.40 Å", "Bader_charge_e": 1.24}]}], "structure_in_r²SCAN": {"shape": "One H lies between the sites, with 1 S at 1.36 Å. A 6-fold site of Mo is empty, 3.73 Å from the H.", "largest_force_eV_per_Å": 0.02, "triplet_above_the_closed_shell_at_this_structure_and_k_point_eV": 0.21, "nearest_and_most_shifted_atoms": {"columns": "atom, x, y and z (Å from the defect's middle), Bader charge (e), and initial-state shift (eV; Mo 3d and S 2p) from its own site in the perfect crystal, or for one of the defect's own atoms from its reference", "rows": ["H1 0.000 1.358 1.281 -0.06 –", "S2 0.002 0.474 0.251 -0.23 -0.78", "S3 0.003 0.439 -2.677 -0.60 -1.86", "S4 1.641 -2.290 0.210 -0.62 -2.06", "S5 -1.650 -2.294 0.217 -0.61 -2.06", "S6 -1.674 -2.316 -2.843 -0.61 -2.14", "S7 1.677 -2.316 -2.851 -0.61 -2.17", "S8 1.590 1.391 3.352 -0.65 -0.41", "S9 -1.590 1.390 3.355 -0.65 -0.42", "S10 -1.587 3.259 0.266 -0.67 -0.92", "S11 1.593 3.267 0.265 -0.67 -0.91", "Mo12 -1.595 1.449 -1.299 +1.26 -1.25", "Mo13 1.598 1.453 -1.299 +1.26 -1.26", "Mo14 1.654 -4.082 -1.293 +1.30 -1.21", "Mo15 -1.655 -4.083 -1.292 +1.30 -1.21", "Mo16 3.207 -1.399 -1.302 +1.28 -1.37", "Mo17 -3.210 -1.402 -1.300 +1.28 -1.36"]}, "primitive_cell_Å": ["3.1690 0.0000 0.0000", "-1.5845 2.7444 0.0000", "0.0000 0.0000 12.3240"], "supercell_matrix": [[4, 0, 0], [0, -1, -1], [3, 5, 0]], "nearest_image_Å": 12.7}, "run_times": ["r²SCAN relaxation in VASP, with core levels and a triplet's single point (120 atoms): 714 s on 16 vCPUs (AMD EPYC).", "r²SCAN relaxation of the perfect cell in VASP, with core levels (120 atoms): 196 s on 16 vCPUs (AMD EPYC).", "r²SCAN single point in VASP, and its Bader charges in critic2, 2 runs (120 atoms): 137 to 280 s each on 16 vCPUs (AMD EPYC, Intel Xeon).", "r²SCAN single points without a core hole and with each, in VASP, from a semilocal warm-up, 3 runs (120 atoms): 333 to 988 s each on 16 vCPUs (AMD EPYC, Intel Xeon).", "HSE06 single point without a core hole, in VASP, from a semilocal warm-up, 2 runs (120 atoms): 908 to 1,398 s each on 16 vCPUs (AMD EPYC).", "HSE06 single point with a core hole, in VASP, from a semilocal warm-up, 5 runs (120 atoms): 765 to 1,226 s each on 16 vCPUs (AMD EPYC, Intel Xeon).", "PBEsol single points without a core hole and with each, in VASP, from a semilocal warm-up, 3 runs (120 atoms): 154 to 610 s each on 16 vCPUs (AMD EPYC, Intel Xeon).", "PBEsol single point without a core hole, in VASP, from a semilocal warm-up (120 atoms): 152 s on 16 vCPUs (AMD EPYC)."]}